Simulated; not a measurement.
{"formula": "AuI", "space_group": "P4_2/ncm", "property": "relaxed structure and ground state", "method": {"name": "r²SCAN0", "program": "dft", "in_general": "The crystal is relaxed with density functional theory in a plane-wave PAW code, using r²SCAN0, a hybrid of r²SCAN with a quarter of exact exchange, with spin. DFT starts from a learned potential's guess (PET-MAD or PET-OMat) where that lies near the starting structure, and from the starting structure too where the guess goes far. A few collinear magnetic orders are tried wherever a moment survives, and the relaxation keeps the starting symmetry unless such an order lowers it. All this is at 0 K, for perfectly ordered crystals, without zero-point energy, spin–orbit coupling, a Hubbard U or long-range dispersion forces. Here r²SCAN relaxes each crystal first and searches its magnetic orders. r²SCAN0 then relaxes it again on a coarser k-mesh, and its energy is corrected to the usual mesh by the change that r²SCAN shows between the two. In HSE06, where we tested it, that leaves an error of about 2 meV per atom in an insulator, and up to 20 in a metal. Where both functionals give a crystal no moments and a gap of over 0.15 eV, and r²SCAN shows that the coarser mesh displaces its structure, that is corrected in the same way.", "caveats": ["Here k is in the reciprocal axes of the conventional cell. r²SCAN0 is meant for wide gaps. In our tests, those that it put under 5 eV were 0.8 eV too wide on average.", "Spin–orbit coupling, which is left out, may narrow this gap. In our tests on 207 iodides, pooled over methods from PBE and r²SCAN to hybrids and G₀W₀, it took 0.2 eV off the gap in the median, and up to 0.5."]}, "structure": {"origin_choice": 2, "cell": {"a": 4.568, "c": 13.809}, "sites": [["Au", "4c", 0, 0, 0.5], ["I", "4e", 0.25, 0.25, 0.1467]], "relaxed_in": "r²SCAN0", "starting_structure": "a measured one from the Crystallography Open Database", "before_relaxation": {"space_group": "P4_2/ncm", "origin_choice": 2, "cell": {"a": 4.35, "c": 13.73}, "sites": [["Au", "4c", 0, 0, 0.5], ["I", "4e", 0.25, 0.25, 0.153]]}}, "values": {"volume_Å3_per_atom": 36.01, "density_g_per_cm3": 7.47, "formation_energy_eV_per_atom": -0.178, "band_gap_eV": 3.97, "least_direct_gap_eV": 4.12, "magnetic_order": "none"}, "measured": ["Measured at an unlisted temperature: a = 4.350 Å and c = 13.730 Å (Wyckoff, Crystal Structures, volume 1, 1963; COD 9008986). The relaxed volume is 10.9% larger. In the measured cell, the relaxed fractional coordinates put every atom within 0.09 Å of its measured place."], "notes_on_the_results": {"notes": ["Relaxed AuI: space group P4_2/ncm, 8 atoms in the primitive cell, 36.01 Å³ per atom, 7.47 g/cm³", "Neighbours: Au has 2 I at 2.59 Å (180° apart) and 4 Au at 3.23 Å. I has 2 Au at 2.59 Å (77° apart).", "The strongest bonds, judged by their lengths, form layers, and the shortest contact between those is I–I at 4.31 Å.", "Formation energy: −0.178 eV per atom, from fcc Au (space group Fm-3m) and solid I₂ (space group Cmce).", "Magnetism: no moments.", "r²SCAN had relaxed the crystal to 34.58 Å³ per atom.", "Band gap (r²SCAN0): 3.97 eV, indirect, from Γ to a point near k = (0.46, 0, 0). The least direct gap is 4.12 eV, at Γ. Spin–orbit coupling, which is left out, may narrow this gap. In our tests on 207 iodides, pooled over methods from PBE and r²SCAN to hybrids and G₀W₀, it took 0.2 eV off the gap in the median, and up to 0.5. On this structure r²SCAN's gap is 2.39 eV, and its least direct gap is 2.57 eV. Here k is in the reciprocal axes of the conventional cell. r²SCAN0 is meant for wide gaps. In our tests, those that it put under 5 eV were 0.8 eV too wide on average."]}, "run_times": {"this_calculation": ["r²SCAN single point, 3 runs (8 atoms): from 5 s (18 k-points) to 10 s (128 k-points) on 4 vCPUs (AMD EPYC), summing to 24 s.", "r²SCAN relaxation, 2 runs (8 atoms): 15 s (32 k-points, 7 steps) and 25 s (144 k-points, 5 steps) on 4 vCPUs (AMD EPYC).", "r²SCAN0 relaxation (8 atoms, 18 k-points, 6 steps): 36 s on 16 vCPUs (Intel Xeon).", "r²SCAN single point with band energies, 3 runs (8 atoms, 32 k-points): from 8 s (bands at 12 k-points) to 18 s (bands at 64 k-points) on 4 vCPUs (AMD EPYC), summing to 36 s.", "r²SCAN0 single point with band energies (8 atoms, 36 k-points, bands at 4 k-points): 22 s on 16 vCPUs (AMD EPYC).", "Together these used 22 vCPU-minutes."]}}